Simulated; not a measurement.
{"formula": "CuHfF6", "space_group": "C2/m", "property": "electric field gradients and quadrupole couplings", "method": {"name": "r²SCAN+U (U = 3 eV on Cu)", "program": "dft", "known_error": "In our tests on 74 crystals, none a known magnet or with a U, 83 quadrupole couplings lay typically 10% from the measured ones, but small ones can be far off, and in four salts with nearly degenerate d orbitals Fe's Mössbauer splittings were mostly 1.6 to 3 times too large."}, "notes": ["The gradients are for atoms at rest. Vzz is the tensor's principal value of largest size. A coupling is the size of eQVzz/h, for the isotope's tabulated quadrupole moment Q (Stone, IAEA, INDC(NDS)-0833, 2021). A site's number counts its element's sites in the structure's order.", "Spin–orbit coupling is left out, which can move the gradients at and beside Hf. In our tests it moved some heavy elements' by next to nothing, and Bi's in Bi₂Se₃ by over half.", "The gradients are those of the magnetic state, whose order, uneven filling of the orbitals or slight distortion can give a site a gradient or an asymmetry that the structure's symmetry forbids. Where it makes a site's atoms differ, the largest is given. An NQR line leaves out the hyperfine field of that order, which would split it.", "The remaining notes are on the crystal's structure and ground state.", "In our tests on five chlorides and bromides, the gap in r²SCAN with a U was up to 1.5 eV too narrow. We have tested no fluoride, whose gap may be several eV too narrow.", "r²SCAN+U can choose the wrong magnetic order, or give one to a crystal that really has none."], "caution": "The crystal's structure or ground state is in some doubt; see the notes after the results.", "values": {"sites": {"Cu": {"Vzz_1e21_V_per_m2": 31.8, "asymmetry": 0.15, "Vzz_axis": "towards a neighbouring F", "isotope": "63Cu", "quadrupole_coupling_size_MHz": 169, "highest_NQR_line_MHz": 85.0}, "Hf": {"Vzz_1e21_V_per_m2": 12.7, "asymmetry": 0.22, "isotope": "177Hf", "quadrupole_coupling_size_MHz": 1038, "highest_NQR_line_MHz": 221}, "F1": {"Vzz_1e21_V_per_m2": 7.12, "asymmetry": 0.08}, "F2": {"Vzz_1e21_V_per_m2": 10.7, "asymmetry": 0.06}, "F3": {"Vzz_1e21_V_per_m2": 7.47, "asymmetry": 0.12}}}, "structure": {"cell": {"a": 7.701, "b": 8.138, "c": 5.502, "beta": 133.75}, "sites": [["Cu", "2a", 0, 0, 0], ["Hf", "2b", 0, 0.5, 0], ["F", "4g", 0, 0.2558, 0], ["F", "4i", 0.1966, 0, 0.9083], ["F", "4i", 0.3008, 0, 0.5062]], "relaxed_in": "r²SCAN+U (U = 3 eV on Cu)", "starting_structure": "a calculated one, made by putting other elements into a structure from the Materials Project or the Crystallography Open Database and relaxing it with the learned potential PET-OMat"}, "ground_state": {"method": "r²SCAN+U", "program": "dft", "energy_above_hull_meV_per_atom": 37, "magnetic_order": "antiferromagnetic"}, "notes_on_the_results": {"notes": ["By Löwdin's projections, Cu's d orbitals hold 9.10 electrons, and dxy + dx²−y² − (dxz + dyz)/2 − dz² is +0.84, with z along the axis of Vzz. These counts move charge from anions to cations, so they compare only between sites with like neighbours, and to about 0.03 electron. A positive imbalance makes Vzz more positive, but uneven p orbitals, which aren't counted, often outweigh it.", "The remaining notes are on the crystal's structure and ground state.", "The electrons with a U may settle in several states, and this is the lowest that a search found in this cell."]}, "run_times": {"this_property": ["r²SCAN+U single point with electric field gradients (16 atoms, 180 k-points, spin-polarised): 79 s on 16 vCPUs (AMD EPYC).", "r²SCAN+U single point (16 atoms, 180 k-points, spin-polarised): 54 s on 16 vCPUs (AMD EPYC).", "Together these used 35 vCPU-minutes."]}}